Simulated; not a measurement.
{"formula": "Cs2NpBr8", "space_group": "C2/m", "property": "band gap", "method": {"name": "HSE06, without phonons or spin–orbit coupling", "program": "dft", "known_error": "We have no test on such magnets, and in our tests on four magnetic dioxides of actinides HSE06 missed the measured gap by 0.3 eV on average."}, "notes": ["The least direct gap is taken within one spin.", "Spin–orbit coupling, which is left out, splits a partly filled f shell, and may change this gap markedly.", "Coordinates of k are in the reciprocal axes of the conventional cell.", "The remaining notes are on the crystal's structure and ground state.", "A partly filled 5f shell has several states in r²SCAN, and a calculation can end in one that is up to 0.1 eV per atom above the lowest, with another gap and another ranking of the magnetic orders.", "The ground state's moments on neptunium are the spins alone, without the orbital moments that spin–orbit coupling brings. The real moments on neptunium, and their order, may be quite different, or they may vanish.", "r²SCAN puts the filled 5f levels of neptunium too high and the empty ones too low, so the real gap may be much wider than r²SCAN's, as it was by 1.5 to 2 eV in our tests of three dioxides.", "r²SCAN+rVV10 can choose the wrong magnetic order, or give one to a crystal that really has none."], "caution": "The crystal's structure or ground state is in some doubt; see the notes after the results.", "structure": {"cell": {"a": 11.626, "b": 10.958, "c": 8.645, "beta": 119.93}, "sites": [["Cs", "4i", 0.2137, 0, 0.614], ["Np", "2a", 0, 0, 0], ["Br", "4i", 0.2718, 0, 0.247], ["Br", "4i", 0.4342, 0, 0.0719], ["Br", "8j", 0.0284, 0.1725, 0.788]], "relaxed_in": "r²SCAN+rVV10", "starting_structure": "a calculated one from the Alexandria database"}, "values": {"band_gap_eV": 2.71, "gap_type": "indirect", "valence_top_at": "zone-boundary point k = (0, 1, 0)", "conduction_bottom_at": "zone-boundary point k = (1, 0, −0.5)", "least_direct_gap_eV": 2.74, "least_direct_gap_at": "zone-boundary point k = (0, 1, 0)", "band_gap_with_spin_orbit_eV": null}, "ground_state": {"method": "r²SCAN+rVV10", "program": "dft", "energy_above_hull_meV_per_atom": 100, "band_gap_eV": 1.55, "band_gap_with_spin_orbit_eV": 1.53, "magnetic_order": "ferromagnetic", "kind_of_order_is_decided_in_this_method": false}, "notes_on_the_results": {"notes": ["Both edges belong to the majority spin.", "HSE06 with spin–orbit coupling isn't set up here for magnets. The change that the coupling makes in r²SCAN+rVV10 would leave a gap of 2.69 eV, but what it does to this partly filled shell there needn't hold in HSE06.", "The remaining notes are on the crystal's structure and ground state.", "The magnetic order is undecided, since the lowest states are too close to rank with confidence. The spins lie 8.0 Å or more apart and hardly couple, so they would be paramagnetic at all but the lowest temperatures."]}, "run_times": {"this_property": ["HSE06 single point with band energies, 2 runs (11 atoms, 18 k-points, bands at 4 k-points, spin-polarised): 5.0 to 5.3 min each on 16 vCPUs (Intel Xeon).", "PBEsol+U single point, 2 runs (11 atoms, 9 k-points, spin-polarised): 16 to 30 s each on 4 vCPUs (Intel Xeon).", "PBEsol+U search for the lowest filling of the orbitals (11 atoms, 9 k-points, spin-polarised, light settings): 2.2 min on 4 vCPUs (Intel Xeon).", "Together these used 2.9 vCPU-hours."]}}